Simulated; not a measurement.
{"formula": "Tb3ONSe2", "space_group": "C2/m", "property": "electric field gradients and quadrupole couplings", "method": {"name": "r²SCAN", "program": "our DFT code", "known_error": "In our tests on 74 crystals, 83 quadrupole couplings of various elements lay typically 10% from the measured ones, and within 25% four times in five, though small ones can be far off."}, "notes": ["The gradients are for atoms at rest. Vzz is the tensor's principal value of largest size. A coupling is the size of eQVzz/h, for the isotope's tabulated quadrupole moment Q (Stone, IAEA, INDC(NDS)-0833, 2021). A site's number counts its element's sites in the structure's order.", "Any hyperfine field from the 4f moments of Tb is left out.", "The remaining notes are on the crystal's structure and ground state.", "Tb is calculated as trivalent, with its 4f electrons held in the core, so their moment and levels are left out. Its PAW file is pslibrary's, regenerated with an added f projector that was set by agreement with VASP.", "Tb's filled 4f level can really lie above the anions' bands, and narrow the gap greatly.", "The gap in r²SCAN is usually too narrow, unless a real 4f level lies inside it."], "values": {"sites": {"Tb1": {"Vzz_1e21_V_per_m2": null}, "Tb2": {"Vzz_1e21_V_per_m2": null}, "Tb3": {"Vzz_1e21_V_per_m2": null}, "O": {"Vzz_1e21_V_per_m2": -1.66, "asymmetry": 0.78, "isotope": "17O", "quadrupole_coupling_size_MHz": 1.03, "highest_NQR_line_MHz": 0.282}, "N": {"Vzz_1e21_V_per_m2": -1.74, "asymmetry": 0.17, "Vzz_axis": "along a", "isotope": "14N", "quadrupole_coupling_size_MHz": 0.858, "highest_NQR_line_MHz": 0.679}, "Se1": {"Vzz_1e21_V_per_m2": 5.93, "asymmetry": 0.03}, "Se2": {"Vzz_1e21_V_per_m2": 1.3, "asymmetry": 0.43}}}, "structure": {"cell": {"a": 15.548, "b": 3.914, "c": 9.753, "beta": 98.17}, "sites": [["Tb", "4i", 0.0476, 0, 0.2586], ["Tb", "4i", 0.1943, 0, 0.675], ["Tb", "4i", 0.3926, 0, 0.0555], ["O", "4i", 0.4627, 0, 0.8623], ["N", "4i", 0.0952, 0, 0.811], ["Se", "4i", 0.2141, 0, 0.1497], ["Se", "4i", 0.3702, 0, 0.5289]], "relaxed_in": "r²SCAN", "starting_structure": "a calculated one from the Materials Project"}, "ground_state": {"method": "r²SCAN", "program": "our DFT code", "energy_above_hull_meV_per_atom": 2, "magnetic_order_without_4f_moments": "none"}, "notes_on_the_results": {"notes": ["In 10²¹ V/m², Vzz comes out as +23.5 (asymmetry 0.03) at Tb1, −11.7 (asymmetry 0.10) at Tb2 and +5.56 (asymmetry 0.24) at Tb3. That isn't given as a value, since the 4f electrons are frozen as a round shell, which leaves out their own gradient.", "By Löwdin's projections, N's p orbital along the axis of Vzz holds 1.42 electrons, and the two across it 1.40 each on average. These counts move charge from anions to cations, so they compare only between sites with like neighbours, and to about 0.03 electron. In our tests an imbalance of under 0.2 electron followed the gradient poorly."]}, "run_times": {"this_property": ["Our DFT code, r²SCAN single point with electric field gradients (14 atoms, 144 k-points): 8 s on 16 vCPUs (AMD EPYC).", "Our DFT code, r²SCAN single point (14 atoms, 144 k-points): 11 s on 16 vCPUs (AMD EPYC).", "Together these used 5.1 vCPU-minutes."]}}